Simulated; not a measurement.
{"formula": "HfSnGe2O7", "space_group": "C2", "property": "spin–orbit splittings at the band edges", "method": {"name": "r²SCAN with spin–orbit coupling", "program": "dft", "known_error": "In our tests on 11 semiconductors with no atom heavier than tellurium, r²SCAN's split-off energies were typically 5% under the measured ones (in Carrier and Wei, arXiv:cond-mat/0403409), while its gaps are usually too narrow, and its spin splittings have had only one test against measurement (Sakano et al., arXiv:1205.3005)."}, "notes": ["The bands, and so the gap, were made self-consistent with spin–orbit coupling, with no atom moved.", "Coordinates of k are in the reciprocal axes of the conventional cell.", "The remaining notes are on the crystal's structure and ground state.", "The gap in r²SCAN is typically 20 to 30% too narrow, by our tests."], "structure": {"cell": {"a": 7.192, "b": 8.66, "c": 4.863, "beta": 100.42}, "sites": [["Hf", "2a", 0, 0, 0], ["Sn", "2a", 0, 0.4011, 0], ["Ge", "4c", 0.2193, 0.6819, 0.4315], ["O", "2b", 0, 0.6144, 0.5], ["O", "4c", 0.1253, 0.1972, 0.2472], ["O", "4c", 0.1869, 0.8484, 0.2246], ["O", "4c", 0.1981, 0.0314, 0.7528]], "relaxed_in": "r²SCAN", "starting_structure": "a calculated one from the Open Quantum Materials Database"}, "values": {"r²SCAN_gap_without_the_coupling_eV": 3.3, "r²SCAN_gap_with_the_coupling_eV": 3.27, "valence_top_at": "near k = (0.5, 0, 0.25)", "conduction_bottom_at": "near k = (0.08, 0, −0.49)", "valence_spin_splitting_meV": 2, "conduction_spin_splitting_meV": 18, "conduction_spin_splitting_coefficient_α_eV_Å": 0.12}, "ground_state": {"method": "r²SCAN", "program": "dft", "energy_above_hull_meV_per_atom": 90, "magnetic_order": "none"}, "notes_on_the_results": {"notes": ["Without the coupling, neither edge is a threefold level that lies clear of the other bands, so no split-off energy is given.", "Spins at the valence edge: the band's two branches lie 2.4 meV apart. The edge is a valley away from the k-points at which time reversal makes them meet, so it has no linear coefficient.", "Spins at the conduction edge: the band's two branches lie 18 meV apart. The edge lies 0.079 Å⁻¹ from the zone-boundary point k = (0, 0, 0.5), where time reversal makes them meet, and 5.7 meV lower than the band there. Near that point they part by 2αk, with a linear coefficient α of 0.12 eV Å roughly along [3 0 1], 0.08 along [0 1 0], and next to nothing at right angles to both. The spins point towards the point or away from it, in a radial pattern. Their component along any one axis makes up at most 68% of their squared length, with each direction of k weighted by its splitting squared. Rashba's pattern makes up 0% of the spins' squared length, with the same weights."]}, "run_times": {"this_property": ["r²SCAN+SOC single point with band energies (11 atoms, 75 k-points, with a search for the band edges over many further k-points): 34 s on 16 vCPUs (AMD EPYC)."]}}